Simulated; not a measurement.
{"material": "Hf₂Si on F-terminated diamond(111)", "family": "contacts to diamond", "design": {"semiconductor": "diamond", "face": "(111)", "contact": "Hf2Si", "termination": "F"}, "name": "Hf₂Si on F-terminated diamond(111)", "semiconductor": "diamond", "semiconductor_face": "(111)", "contact": "Hf2Si", "contact_structure": "CuAl₂ type", "contact_space_group": "I4/mcm", "spin": "none, so any magnetic order is left out", "terminating_element": "F", "segregated_element": null, "method": "Periodic cells of alternating semiconductor and contact, each with two interfaces and its own orientation of the contact, which takes the strain. The learned potential PET-MAD chose each cell's endings and arrangement. Our DFT code then relaxed all but the semiconductor's middle in r²SCAN (PAW, 480 eV). A barrier joins r²SCAN's Fermi level to the bulk's HSE06 band edges through the electrostatic potential in that middle, with spin–orbit coupling in the valence edge. It and the interface energy are means of the cell's two interfaces. The interface energy is against the bulk semiconductor and the strained contact, whose strain energy is the learned potential's, at the chemical potentials given, which are in the middle of any range that is left free, and against the pure element for any added atoms. That with no reservoir has each cell at the potentials that favour it least, of those that the two crystals allow. A relaxation has settled once its forces are under 0.12 eV/Å and the next step promises under 0.03 eV, or once they are under 0.35 eV/Å and two steps have gained under 0.03 eV.", "check_against_measurements": {"summary": "This method failed its comparison with measurements on such contacts. Against published hole barriers of 38 contacts on bare or terminated diamond, it was 0.62 eV off (root mean square), and 0.31 eV too high on average. The difference between two contacts or terminations was 0.66 eV off, which ties with the 0.67 eV of predicting none. Compounds and interface energies are unchecked. That comparison came before terminated faces were made to keep their order, and a rerun of most of those cases was no better. The calculated gap is 5.30 eV, against a measured 5.47 (as quoted by Baumann and Nemanich, Journal of Applied Physics 83, 2072, 1998). So these values are this method's, and aren't known to be a real contact's.", "properties": {}}, "notes": ["with one cell, the barrier is that of the arrangement found, and another search could give a different one", "the interface energy includes the added atoms' binding, against their own gas or crystal, so it can be negative", "every interface is clean and at 0 K; the search lets the outer 3 to 4 Å of each crystal mix, which for a reactive metal can take up most or all of the contact, as that may be only 11 Å thick", "the search is short and can miss the lowest arrangement, and the barriers have no image lowering or band bending", "the k-mesh is shifted to leave out the zone's centre, so states at a band's very edge aren't sampled; a negative barrier means that the Fermi level lies in the band, and its size is rough", "VASP supplied the band edges' small steps from the k-mesh to the true extrema, and the spin–orbit shift", "each face has one terminating atom for each of its outer atoms, and the search favoured arrangements that keep that layer on it under the contact"], "caution": "Some of these results are doubtful; see the notes after them.", "electron_barrier_eV": 0.27, "hole_barrier_eV": 5.02, "hse06_band_gap_eV": 5.3, "interface_energy_J_per_m2": -3.29, "interface_energy_with_no_reservoir_J_per_m2": -2.86, "values_are": "means over the cells", "cells_without_a_result": 0, "barrier_standard_error_eV": 0.23, "barrier_standard_error_is": "from the 0.23 eV by which such a contact's cells usually scatter", "chemical_potentials_against_the_elements_eV": {"C": 0.0, "Hf": -0.59, "Si": -1.18}, "cells": [{"contact_face": "(110)", "contact_strains_percent": [-2.6, -6.0], "area_angstrom2": 22.0, "formula": "C72F8Hf10Si6", "electron_barrier_eV": 0.27, "hole_barrier_eV": 5.02, "interface_energy_J_per_m2": -3.29, "k_mesh": [6, 6, 1], "largest_force_eV_per_angstrom": 0.289, "relaxation_settled": true, "thickest_mixed_layer_angstrom": 0.0, "contact_atoms": 16, "contact_atoms_over_3.6_angstrom_from_the_semiconductors": 16, "structure_from_the_learned_potential": {"lattice_angstrom": [[5.035, 0.0, 0.0], [-2.518, 4.361, 0.0], [1.515, -0.595, 35.146]], "species": ["Hf", "Si", "Si", "Hf", "F", "F", "F", "F", "C", "C", "C", "C", "C", "C", "C", "C", "C", "C", "C", "C", "C", "C", "C", "C", "C", "C", "C", "C", "C", "C", "C", "C", "C", "C", "C", "C", "C", "C", "C", "C", "C", "C", "C", "C", "C", "C", "C", "C", "C", "C", "C", "C", "C", "C", "C", "C", "C", "C", "C", "C", "C", "C", "C", "C", "C", "C", "C", "C", "C", "C", "C", "C", "C", "C", "C", "C", "C", "C", "C", "C", "F", "F", "F", "F", "Hf", "Si", "Si", "Hf", "Hf", "Hf", "Hf", "Si", "Si", "Hf", "Hf", "Hf"], "cartesian_positions_angstrom": [[1.124, 2.12, -13.711], [2.387, 4.298, -12.793], [3.642, 2.119, -12.793], [-0.136, 4.296, -11.746], [0.013, 2.906, -9.88], [1.258, 0.762, -9.881], [3.77, 0.734, -9.864], [2.525, 2.928, -9.842], [2.517, 2.914, -8.451], [1.264, 0.733, -8.44], [0.003, 2.918, -8.442], [3.769, 0.731, -8.442], [-0.0, 1.46, -7.979], [-1.259, 3.639, -7.975], [1.261, 3.64, -7.965], [2.517, 1.465, -7.966], [-0.001, 1.464, -6.418], [-1.259, 3.642, -6.417], [1.26, 3.643, -6.411], [2.516, 1.456, -6.413], [0.001, 0.012, -5.907], [1.257, 2.188, -5.911], [-1.26, 2.188, -5.908], [2.518, 0.004, -5.901], [1.261, 2.184, -4.366], [0.005, 0.007, -4.36], [-1.257, 2.188, -4.364], [0.001, 4.363, -4.36], [1.264, 0.733, -3.853], [0.003, 2.91, -3.854], [3.778, 0.734, -3.855], [2.519, 2.913, -3.855], [1.259, 0.727, -2.313], [0.0, 2.907, -2.313], [3.777, 0.727, -2.313], [2.518, 2.907, -2.313], [2.518, 1.454, -1.799], [1.259, 3.634, -1.799], [0.0, 1.454, -1.799], [-1.259, 3.634, -1.799], [2.518, 1.454, -0.257], [1.259, 3.634, -0.257], [0.0, 1.454, -0.257], [-1.259, 3.634, -0.257], [-1.259, 2.18, 0.257], [-2.518, 4.361, 0.257], [1.259, 2.18, 0.257], [0.0, 4.361, 0.257], [-1.259, 2.18, 1.799], [-2.518, 4.361, 1.799], [1.259, 2.18, 1.799], [0.0, 4.361, 1.799], [0.0, 2.907, 2.313], [1.259, 0.727, 2.313], [2.518, 2.907, 2.313], [3.777, 0.727, 2.313], [0.002, 2.906, 3.855], [1.26, 0.728, 3.854], [2.522, 2.905, 3.851], [3.781, 0.729, 3.855], [-1.258, 3.634, 4.367], [0.003, 1.454, 4.367], [2.52, 1.454, 4.365], [1.262, 3.634, 4.364], [-1.259, 3.634, 5.913], [0.002, 1.451, 5.911], [2.517, 1.451, 5.906], [1.261, 3.632, 5.911], [-0.0, -0.002, 6.427], [-1.26, 2.176, 6.418], [2.521, 0.001, 6.418], [1.262, 2.179, 6.416], [2.518, -0.003, 7.973], [1.261, 2.178, 7.97], [-1.258, 2.179, 7.973], [0.004, -0.001, 7.987], [2.52, 2.902, 8.444], [3.776, 0.727, 8.447], [1.266, 0.729, 8.456], [0.002, 2.903, 8.457], [0.0, 2.904, 9.847], [1.27, 0.729, 9.874], [2.521, 2.908, 9.88], [3.79, 0.714, 9.888], [2.64, 1.52, 11.756], [-1.134, 3.696, 12.799], [0.122, 1.522, 12.8], [1.381, 3.7, 13.722], [-1.171, 2.226, 15.185], [1.418, 0.815, 15.183], [1.383, 3.703, 16.626], [0.125, 1.523, 17.575], [-1.133, 3.704, 17.576], [2.642, 1.523, 18.527], [0.089, 0.049, 19.969], [0.159, 2.998, 19.97]]}, "structure_relaxed_in_r2scan": {"lattice_angstrom": [[5.035, 0.0, 0.0], [-2.518, 4.361, 0.0], [1.542, -0.531, 35.844]], "species": ["Hf", "Si", "Si", "Hf", "F", "F", "F", "F", "C", "C", "C", "C", "C", "C", "C", "C", "C", "C", "C", "C", "C", "C", "C", "C", "C", "C", "C", "C", "C", "C", "C", "C", "C", "C", "C", "C", "C", "C", "C", "C", "C", "C", "C", "C", "C", "C", "C", "C", "C", "C", "C", "C", "C", "C", "C", "C", "C", "C", "C", "C", "C", "C", "C", "C", "C", "C", "C", "C", "C", "C", "C", "C", "C", "C", "C", "C", "C", "C", "C", "C", "F", "F", "F", "F", "Hf", "Si", "Si", "Hf", "Hf", "Hf", "Hf", "Si", "Si", "Hf", "Hf", "Hf"], "cartesian_positions_angstrom": [[1.1, 2.065, -14.138], [2.359, 4.245, -13.178], [3.618, 2.064, -13.193], [-0.159, 4.244, -12.307], [0.007, 2.88, -9.85], [1.272, 0.726, -9.857], [3.795, 0.733, -9.842], [2.538, 2.88, -9.838], [2.523, 2.899, -8.471], [1.268, 0.722, -8.467], [0.006, 2.903, -8.465], [3.782, 0.721, -8.462], [0.007, 1.448, -7.976], [-1.256, 3.628, -7.967], [1.265, 3.628, -7.971], [2.522, 1.45, -7.97], [0.006, 1.451, -6.424], [-1.252, 3.63, -6.417], [1.263, 3.632, -6.419], [2.522, 1.446, -6.422], [0.008, -0.003, -5.907], [1.261, 2.176, -5.908], [-1.253, 2.177, -5.907], [2.519, -0.006, -5.905], [1.26, 2.179, -4.37], [0.003, -0.002, -4.364], [-1.256, 2.177, -4.366], [0.004, 4.36, -4.368], [1.261, 0.725, -3.853], [0.001, 2.905, -3.851], [3.779, 0.725, -3.855], [2.519, 2.905, -3.856], [1.259, 0.727, -2.313], [0.0, 2.907, -2.313], [3.777, 0.727, -2.313], [2.518, 2.907, -2.313], [2.518, 1.454, -1.799], [1.259, 3.634, -1.799], [0.0, 1.454, -1.799], [-1.259, 3.634, -1.799], [2.518, 1.454, -0.257], [1.259, 3.634, -0.257], [0.0, 1.454, -0.257], [-1.259, 3.634, -0.257], [-1.259, 2.18, 0.257], [-2.518, 4.361, 0.257], [1.259, 2.18, 0.257], [0.0, 4.361, 0.257], [-1.259, 2.18, 1.799], [-2.518, 4.361, 1.799], [1.259, 2.18, 1.799], [0.0, 4.361, 1.799], [0.0, 2.907, 2.313], [1.259, 0.727, 2.313], [2.518, 2.907, 2.313], [3.777, 0.727, 2.313], [-0.005, 2.908, 3.854], [1.257, 0.728, 3.855], [2.514, 2.906, 3.854], [3.772, 0.728, 3.852], [-1.264, 3.636, 4.363], [-0.005, 1.454, 4.363], [2.513, 1.454, 4.372], [1.253, 3.636, 4.367], [-1.266, 3.638, 5.903], [-0.005, 1.456, 5.904], [2.516, 1.459, 5.908], [1.254, 3.639, 5.903], [-0.009, 0.004, 6.417], [-1.263, 2.187, 6.412], [2.51, 0.005, 6.418], [1.254, 2.186, 6.415], [2.51, 0.007, 7.966], [1.248, 2.188, 7.964], [-1.267, 2.187, 7.964], [-0.011, 0.008, 7.969], [2.504, 2.914, 8.454], [3.765, 0.734, 8.454], [1.249, 0.737, 8.455], [-0.009, 2.917, 8.462], [-0.007, 2.922, 9.826], [1.248, 0.735, 9.845], [2.491, 2.916, 9.85], [3.759, 0.723, 9.85], [2.648, 1.535, 12.217], [-1.128, 3.715, 13.106], [0.13, 1.535, 13.092], [1.389, 3.715, 14.045], [-1.167, 2.231, 15.487], [1.423, 0.838, 15.488], [1.385, 3.714, 16.936], [0.126, 1.534, 17.874], [-1.133, 3.714, 17.874], [2.644, 1.533, 18.812], [0.089, 0.049, 20.263], [0.161, 3.017, 20.264]]}}], "notes_on_the_results": {"notes": ["at electron barriers under 0.36 eV the Fermi level is inside r²SCAN's own conduction band, whose electrons may hold the barrier up", "the search could add or remove atoms at the chemical potentials given, as if from a reservoir, and the interface energy includes what that gained; had the two crystals been their only source, with pure elements left over, the same cells would give −2.86 J/m², or less if those elements reacted in turn"]}, "run_times": ["structure search with the learned potential PET-MAD (96 atoms): 596 s on 16 vCPUs (AMD EPYC).", "r²SCAN relaxation in our DFT code (96 atoms): 419 s on 16 vCPUs (Intel Xeon).", "r²SCAN single point in our DFT code (96 atoms): 383 s on 16 vCPUs (Intel Xeon)."]}